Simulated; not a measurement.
{"formula": "Y4CuZn2Al", "space_group": "R-3m", "property": "Bader charges", "method": {"name": "r²SCAN, with Bader's analysis of the density", "program": "our DFT code", "known_error": "In our tests on over 100 crystals, our DFT code's and VASP's mean charges of an element differed by 0.01 e in the median, and by about 0.3 e at most, in perchlorates, where our DFT code's match a calculation with all the electrons."}, "notes": ["A Bader charge is not an oxidation state: in a salt it's usually smaller, and in an alloy it also counts how the atoms share the space.", "Our own script averages the atoms' charges, and gives any maximum of the density on a bond between two like atoms of a non-metal or metalloid to those atoms.", "Electrons between the atoms, as in an electride, count as an atom's unless the density has a maximum there."], "values": {"mean_charges_e": {"Y": 1.47, "Cu": -1.7, "Zn": -1.36, "Al": -1.45}, "mean_basin_volumes_Å3": {"Y": 17.4, "Cu": 27.1, "Zn": 26.5, "Al": 29.9}}, "structure": {"cell": {"a": 5.029, "c": 24.578}, "sites": [["Y", "6c", 0, 0, 0.1208], ["Y", "6c", 0, 0, 0.3713], ["Cu", "3a", 0, 0, 0], ["Zn", "6c", 0, 0, 0.2464], ["Al", "3b", 0, 0, 0.5]], "relaxed_in": "r²SCAN", "starting_structure": "a calculated one from the Alexandria database"}, "ground_state": {"method": "r²SCAN", "program": "our DFT code", "energy_above_hull_meV_per_atom": 25, "magnetic_order": "none"}, "run_times": {"this_property": ["Our DFT code, r²SCAN single point with Bader charges (8 atoms, 500 k-points): 20 s on 4 vCPUs (AMD EPYC)."]}}